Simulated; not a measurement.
{"formula": "TaVO4", "space_group": "C2/m", "property": "electronic permittivity and Born charges", "method": {"name": "HSE06 perturbation theory, with the ions held, on the structure from r²SCAN+U (U = 1 eV on V), in its magnetic order and averaged over that order's domains", "program": "dft", "known_error": "In our tests of HSE06 on 15 magnetic insulators, beside four in which it gave no value or didn't finish, the electronic permittivity was typically 6% from the measured one, and no crystal's mean error was much over 10%, except in two compounds of Eu, whose values were 20 and 51% too high."}, "notes": ["The indices and the reflectance, at normal incidence, hold well below the gap and above the vibrations, and the polarisability is by Clausius and Mossotti's relation. A single permittivity is a mean over directions, and the single index and the reflectance follow from the mean electronic permittivity. The principal indices are listed lowest first, and the birefringence is their spread.", "Tensors have x along a and y in the plane of a and b, and a Born tensor is that of the atom at its site's listed position, with a row for each direction of the field. An element's sites are numbered in the structure's order.", "The structure's stability wasn't tested in HSE06.", "The values leave out spin–orbit coupling.", "The remaining notes are on the crystal's structure and ground state.", "In our tests on oxides, the gap in r²SCAN with a U missed measured ones by 0.5 eV on average, and was about as often too wide as too narrow.", "r²SCAN+U can choose the wrong magnetic order, or give one to a crystal that really has none."], "caution": "The crystal's structure or ground state is in some doubt; see the notes after the results.", "values": {"electronic_permittivity": 4.28, "refractive_index": 2.07, "principal_refractive_indices": [2.018, 2.056, 2.134], "birefringence": 0.116, "reflectance_below_the_gap": 0.121, "electronic_polarisability_Å3_per_formula_unit": 9.58, "electronic_permittivity_tensor": [[4.07, 0, -0.01], [0, 4.23, 0], [-0.01, 0, 4.55]], "born_charges_e": [{"site": "Ta", "mean": 6.18, "tensor": [[5.42, 0, 0.6], [0, 6.79, 0], [0.3, 0, 6.34]]}, {"site": "V", "mean": 3.94, "tensor": [[3.82, 0, -0.41], [0, 3.72, 0], [-0.31, 0, 4.29]]}, {"site": "O1", "mean": -2.55, "tensor": [[-4.22, 0, -0.59], [0, -0.99, 0], [-0.4, 0, -2.45]]}, {"site": "O2", "mean": -2.33, "tensor": [[-0.82, 0, 0.05], [0, -1.09, 0], [0.08, 0, -5.09]]}, {"site": "O3", "mean": -2.53, "tensor": [[-2.23, 0, 0.26], [0, -3.35, 0], [0.3, 0, -2.02]]}, {"site": "O4", "mean": -2.71, "tensor": [[-1.97, 0, 0.09], [0, -5.08, 0], [0.04, 0, -1.08]]}]}, "structure": {"cell": {"a": 12.602, "b": 3.835, "c": 6.67, "beta": 107.69}, "sites": [["Ta", "4i", 0.1034, 0, 0.224], ["V", "4i", 0.1994, 0, 0.8089], ["O", "4i", 0.0541, 0, 0.8663], ["O", "4i", 0.1397, 0, 0.5094], ["O", "4i", 0.255, 0, 0.1427], ["O", "4i", 0.3657, 0, 0.7973]], "relaxed_in": "r²SCAN+U (U = 1 eV on V)", "starting_structure": "a calculated one from the Alexandria database"}, "ground_state": {"method": "r²SCAN+U", "program": "dft", "energy_above_hull_meV_per_atom": 19, "magnetic_order": "antiferromagnetic", "kind_of_order_is_decided_in_this_method": false}, "notes_on_the_results": {"notes": ["The remaining notes are on the crystal's structure and ground state.", "The crystal lies 19 meV per atom above another structure of this formula, one from the Materials Project in space group I4_1md."]}, "run_times": {"this_property": ["HSE06 single point (24 atoms, 18 k-points, spin-polarised): 7.5 min on 16 vCPUs (AMD EPYC).", "HSE06 DFPT permittivity and Born charges with their ground state (24 atoms, 18 k-points, spin-polarised): 21 min on 32 vCPUs (AMD EPYC).", "Together these used 13 vCPU-hours."]}}